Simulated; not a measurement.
{"formula": "Pd12Au3Sn", "space_group": "P4/mmm", "property": "Bader charges", "method": {"name": "r²SCAN, with Bader's analysis of the density", "program": "our DFT code", "known_error": "In our tests on over 100 crystals, our DFT code's and VASP's mean charges of an element differed by 0.01 e in the median, and by about 0.3 e at most, in perchlorates, where our DFT code's match a calculation with all the electrons."}, "notes": ["Sites are numbered by element in the order of the structure's list, and are given only where an element's atoms differ by 0.05 e or more.", "A Bader charge is not an oxidation state: in a salt it's usually smaller, and in an alloy it also counts how the atoms share the space.", "Our own script averages the atoms' charges, and gives any maximum of the density on a bond between two like atoms of a non-metal or metalloid to those atoms.", "Electrons between the atoms, as in an electride, count as an atom's unless the density has a maximum there.", "The values leave out spin–orbit coupling."], "structure": {"cell": {"a": 3.999, "c": 15.654}, "sites": [["Pd", "1a", 0, 0, 0], ["Pd", "1b", 0, 0, 0.5], ["Pd", "2g", 0, 0, 0.2493], ["Pd", "4i", 0, 0.5, 0.1247], ["Pd", "4i", 0, 0.5, 0.376], ["Au", "1c", 0.5, 0.5, 0], ["Au", "2h", 0.5, 0.5, 0.2498], ["Sn", "1d", 0.5, 0.5, 0.5]], "relaxed_in": "r²SCAN", "starting_structure": "a calculated one from the Alexandria database"}, "values": {"mean_charges_e": {"Pd": -0.04, "Au": -0.16, "Sn": 0.92}, "charges_of_unlike_sites_e": {"Pd1": 0.05, "Pd2": -0.24, "Pd3": 0.03, "Pd4": 0.05, "Pd5": -0.12}, "mean_basin_volumes_Å3": {"Pd": 15.3, "Au": 17.3, "Sn": 15.0}}, "ground_state": {"method": "r²SCAN", "program": "our DFT code", "energy_above_hull_meV_per_atom": 12, "magnetic_order": "none"}, "run_times": {"this_property": ["Our DFT code, r²SCAN single point with Bader charges (16 atoms, 864 k-points): 36 s on 16 vCPUs (Intel Xeon)."]}}